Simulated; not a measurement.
{"formula": "RbIrCdIn2", "space_group": "P4/mmm", "property": "plasma frequency and Fermi velocity", "method": {"name": "r²SCAN", "program": "The DFT code and BoltzTraP2 26.3.1", "known_error": "In our tests on 28 metals, its plasma frequencies missed the measured ones by 13% in the median and were mostly too high, most of all in the magnets Fe and FeSn, at 1.7 and 2.6 times the measured."}, "notes": ["BoltzTraP2 interpolated the bands from 16575 irreducible k-points. The sums over the Fermi surface are at 300 K, without spin–orbit coupling. The plasma frequency is Drude's, unscreened. All electrons are taken to have one mean free path λ, which isn't calculated. Correlations that make electrons heavier are left out."], "structure": {"cell": {"a": 5.176, "c": 5.364}, "sites": [["Rb", "1a", 0, 0, 0], ["Ir", "1d", 0.5, 0.5, 0.5], ["Cd", "1c", 0.5, 0.5, 0], ["In", "2e", 0, 0.5, 0.5]], "relaxed_in": "r²SCAN", "starting_structure": "a calculated one from the Open Quantum Materials Database"}, "values": {"plasma_frequency_eV": 2.2, "rms_fermi_velocity_1e5_m_per_s": 5.12, "resistivity_times_mean_free_path_1e-16_ohm_m2": 62.4, "lowest_plasma_frequency_eV": 2.16, "highest_plasma_frequency_eV": 2.27, "resistivity_times_mean_free_path_along_best_axis_1e-16_ohm_m2": 61.7, "resistivity_times_mean_free_path_along_worst_axis_1e-16_ohm_m2": 63.8}, "ground_state": {"method": "r²SCAN", "program": "dft", "energy_above_hull_meV_per_atom": 0, "magnetic_order": "none"}, "notes_on_the_results": {"notes": ["The plasma frequency is 2.16 eV in the ab plane and 2.27 along c, with a root mean square of 2.20. On their own k-mesh, these sums have 0.20 states per eV and atom at the Fermi level.", "The resistivity times λ is 61.7 × 10⁻¹⁶ Ω m² in the ab plane and 63.8 along c, with a harmonic mean of 62.4."]}, "run_times": {"this_property": ["r²SCAN single point with band energies, 2 runs (5 atoms, 320 k-points): 18 s (bands at 60 k-points) and 20 s (bands at 147 k-points) on 4 vCPUs (Intel Xeon).", "r²SCAN single point with band energies, 16 runs (5 atoms, 320 k-points): from 6 s (bands at 320 k-points) to 61 s (bands at 3,315 k-points) on 16 vCPUs, summing to 6.2 min.", "BoltzTraP2, band interpolation and Boltzmann transport, 5 runs (5 atoms, 2 bands): from 4 s (60 irreducible k-points) to 40 s (2,275 irreducible k-points) on 4 vCPUs (AMD EPYC), summing to 66 s.", "BoltzTraP2, band interpolation and Boltzmann transport, 2 runs (5 atoms, 2 bands): 2.9 min (6,149 irreducible k-points) and 24 min (16,575 irreducible k-points) on 32 vCPUs.", "Together these used 16 vCPU-hours."]}}